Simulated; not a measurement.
{"subject": "a clean grain boundary", "material": "Ta (bcc)", "boundary": "Σ97 (978)[11-2] symmetric tilt boundary", "method": "Plane-wave PAW DFT in our DFT code, at 0 K, without vibrations or spin–orbit coupling. The cell is a periodic bicrystal of 214 atoms, with two equivalent boundaries about 13 Å apart. r²SCAN relaxed its atoms (to 0.01 eV/Å, from a shaken start in place of the program's test for saddles) and its third vector, with the other two held at r²SCAN's bulk lattice. The boundary's energy is the bicrystal's excess over the perfect crystal, on the same k-points in the plane. The work of separation is the energy to part one boundary into two faces in the same repeat, so it has no plastic work and no larger reconstruction. The faces are as the cut leaves them, and may keep part of the boundary. r²SCAN relaxed the faces on a coarser mesh, and their energy is on the bicrystal's. The values in PBEsol and RPBE are single points on r²SCAN's structures, scaled evenly to each method's own bulk volume. The bicrystal's mesh has 22 k-points, a Gaussian smearing of 0.15 eV is extrapolated to none, and the smooth cutoff's middle is 450 eV in r²SCAN, 450 eV in PBEsol and 450 eV in RPBE. The search for lower electronic states was on for these energies.", "search": "Potentials only proposed the structures. 7,461 trials, many with annealing, varied the grains' slide and the boundary's number of atoms, in repeats of up to 2 coincidence cells. Most ran on the learned potential NEP89, and the learned potential PET-MAD ranked the best. The first two searches, which were independent, ended on the same energy. r²SCAN relaxed 5 candidates, and this is the lowest that ended soundly, or the simplest within 0.003 J/m² plus 0.7% of it. The cut is the weakest that the potential found among 150 flat and wavy ones, with the two weakest compared in r²SCAN.", "lab_check": "This sort missed its lab check, of clean boundaries in metals. The median of three of our higher-energy boundaries stood for a polycrystal. The energies were measured hot, and ours are at 0 K. Works of separation are unchecked.", "our_tests": "These are of samples from all our crystals. Of 62 boundaries searched again, about three times as long and from other seeds, 4 fell by 3 to 5% in energy and no other by over 1%. In 30, grains 1.7 times as thick changed the energy by 1.3% on average (at most 6.5%), and the excess volume by 0.03 Å (10% of its mean). Relaxing 13 again, with no symmetry and the program's own tolerances and test for saddles, left 12 within 0.5%, while one grain of the other transformed. On six, VASP's r²SCAN was within 3% of our DFT code's in the work of separation, and in the energy within 4%, or 0.003 J/m² for a twin of 0.02.", "doubts": ["Some of these results are doubtful; see the notes after them."], "geometry": {"relation": "The upper grain is the lower one turned by 180° about the boundary's normal.", "disorientation_deg": 60.7, "lower_grain's_directions": {"x": "[11-2]", "y": "[-11 13 1]"}, "r²SCAN_lattice_constants_A": [3.305, 3.305, 3.305], "in_series": ["symmetric tilt about [11-2], at 168.3° (the tilt angle, which is 0° on (1-10))"]}, "boundary_energy_J_m2": {"r²SCAN": 1.449, "PBEsol": 1.484, "RPBE": 1.34}, "work_of_separation_J_m2": {"r²SCAN": 4.47, "PBEsol": 4.55, "RPBE": 3.82}, "agreement": "The methods agree on the sign of the boundary's energy, and span 10% of r²SCAN's value. The methods agree on the sign of the work of separation, and span 16% of r²SCAN's value.", "r²SCAN_plain_faces": {"about": "r²SCAN relaxed the perfect crystal's slab, 14 Å thick or more and in its smallest repeat, at the flat cut on this plane that the potential found weakest. Where the grains' planes differ, it's the mean of their two slabs. The work to those faces is the work of that cleaving less the boundary's energy.", "work_of_cleaving_the_perfect_crystal_J_m2": 5.9, "work_of_separation_to_those_faces_J_m2": 4.45}, "r²SCAN_form": {"about": "A bond joins atoms within 3.99 Å. An atom is disturbed if its nearest shells, of twelve or more atoms, lie, as a root mean square, over a tenth of the shortest bond from their places in either grain. A hole's radius is the distance from its middle to the nearest nucleus. Counts are for one boundary.", "excess_volume_A3_per_A2": 0.16, "repeat_in_coincidence_cells": 2, "repeat's_area_A2": 152.1, "the_boundary's_plane_is": "no mirror or glide plane", "disturbed_atoms_per_nm2": 32.9, "net_bonds_missing_per_nm2": 3.9, "bonds_cut_in_separation_per_nm2": 58.5, "shortest_distances_A": {"bicrystal": {"Ta–Ta": 2.55}, "bulk": {"Ta–Ta": 2.86}}, "roomiest_hole's_radius_A": {"bicrystal": 2.14, "bulk": 1.85}}, "r²SCAN_sites": {"about": "The 12 most disturbed of the boundary's unlike sites, and then the bulk's.", "columns": ["element", "height_over_the_boundary_A", "in_each_repeat", "bonds", "shortest_bond_A", "mean_bond_A", "voronoi_volume_A3", "bader_charge_e"], "rows": [["Ta", -0.1, 1, 13, 2.68, 3.01, 17.5, -0.1], ["Ta", -0.09, 1, 14, 2.67, 3.08, 17.6, -0.08], ["Ta", -0.06, 1, 14, 2.71, 3.09, 17.9, -0.1], ["Ta", -0.13, 1, 11, 2.55, 2.88, 16.9, -0.34], ["Ta", -2.75, 1, 16, 2.82, 3.18, 19.5, 0.3], ["Ta", 0.03, 1, 17, 2.88, 3.36, 21.6, 0.05], ["Ta", 1.41, 1, 13, 2.82, 3.01, 18.5, 0.11], ["Ta", -1.56, 1, 13, 2.8, 2.99, 18.1, 0.09], ["Ta", -1.52, 1, 12, 2.68, 2.91, 17.0, -0.18], ["Ta", 2.64, 1, 16, 2.8, 3.18, 19.4, 0.31], ["Ta", -1.61, 1, 13, 2.74, 3.0, 18.1, 0.07], ["Ta", -0.09, 1, 14, 2.83, 3.1, 19.4, 0.19], ["Ta", "bulk", null, 14, 2.86, 3.05, 18.0, 0.0]]}, "r²SCAN_other_forms": [{"repeat_in_coincidence_cells": 1, "boundary_energy_J_m2": 1.505, "excess_volume_A3_per_A2": 0.14}, {"repeat_in_coincidence_cells": 2, "boundary_energy_J_m2": 1.527, "excess_volume_A3_per_A2": 0.17}], "r²SCAN_structure": {"about": "The relaxed bicrystal, in Cartesian Å. One boundary lies at z = 12.85, and the other at about 0.", "cell": [[10.793, 9.396, 0.0], [-5.397, 9.396, 0.0], [0.0, 0.0, 25.7]], "atoms": ["Ta 3.53 17.16 0.03", "Ta -3.64 9.90 0.19", "Ta 0.57 7.59 1.23", "Ta 3.34 12.28 1.29", "Ta 7.35 14.80 1.31", "Ta 4.61 5.29 1.34", "Ta 2.07 14.78 1.35", "Ta -0.79 10.07 1.37", "Ta 7.33 9.93 1.41", "Ta 3.36 7.78 1.42", "Ta 0.71 2.99 1.43", "Ta 5.99 17.15 1.55", "Ta 5.93 12.45 2.31", "Ta -0.71 5.47 2.33", "Ta 3.31 3.05 2.44", "Ta 10.12 10.00 2.46", "Ta 1.92 10.14 2.58", "Ta 8.72 12.42 2.64", "Ta 6.05 7.73 2.64", "Ta -2.16 7.87 2.73", "Ta 4.64 14.91 2.77", "Ta 2.02 5.50 2.99", "Ta 0.64 12.58 3.02", "Ta 4.68 10.14 3.26", "Ta -3.45 10.22 3.40", "Ta 8.71 7.87 3.48", "Ta 0.59 7.91 3.83", "Ta 4.69 5.57 3.97", "Ta 7.34 14.97 3.99", "Ta 3.33 12.62 4.03", "Ta 0.60 3.24 4.22", "Ta 7.37 10.28 4.25", "Ta -0.76 10.33 4.36", "Ta 5.97 17.42 4.55", "Ta 3.34 8.01 4.57", "Ta 2.01 15.04 4.66", "Ta -0.74 5.69 4.98", "Ta 6.02 12.70 5.00", "Ta 3.31 3.33 5.16", "Ta 10.06 10.38 5.27", "Ta 1.97 10.40 5.28", "Ta 6.04 8.06 5.46", "Ta -2.13 8.12 5.58", "Ta 4.65 15.16 5.66", "Ta 2.00 5.77 5.86", "Ta 8.72 12.80 5.91", "Ta 0.62 12.82 5.95", "Ta 4.68 10.44 6.15", "Ta -3.45 10.51 6.29", "Ta 8.73 8.17 6.42", "Ta 0.62 8.23 6.54", "Ta 4.67 5.84 6.76", "Ta 7.33 15.30 6.78", "Ta 3.29 12.90 6.83", "Ta 0.62 3.51 7.05", "Ta 7.41 10.56 7.11", "Ta -0.75 10.62 7.22", "Ta 3.34 8.25 7.43", "Ta 5.99 17.72 7.45", "Ta 1.97 15.32 7.52", "Ta -0.73 5.99 7.66", "Ta 6.00 12.98 7.70", "Ta 3.30 3.62 8.00", "Ta 1.97 10.68 8.11", "Ta -0.72 1.27 8.19", "Ta 6.05 8.34 8.33", "Ta -2.11 8.41 8.42", "Ta 4.68 15.46 8.51", "Ta 1.98 6.03 8.67", "Ta -2.08 3.74 8.67", "Ta 0.60 13.08 8.83", "Ta 4.69 10.76 8.91", "Ta -3.41 10.84 9.21", "Ta 8.70 8.47 9.36", "Ta 0.63 8.54 9.37", "Ta 4.65 6.10 9.62", "Ta 3.30 13.17 9.70", "Ta 0.64 3.78 9.90", "Ta 7.43 10.88 9.94", "Ta -0.69 10.91 10.08", "Ta -3.44 6.34 10.10", "Ta 1.93 15.53 10.20", "Ta 3.35 8.53 10.21", "Ta -4.86 8.77 10.30", "Ta -0.59 6.31 10.34", "Ta 5.98 13.27 10.37", "Ta 3.27 3.84 11.00", "Ta 1.96 10.91 11.09", "Ta -2.05 8.83 11.24", "Ta 6.15 8.63 11.25", "Ta 4.58 15.80 11.29", "Ta -0.71 1.62 11.30", "Ta -2.01 3.99 11.33", "Ta 2.03 6.32 11.44", "Ta 4.72 11.06 11.53", "Ta 0.65 13.38 11.60", "Ta 0.55 8.54 12.48", "Ta 4.70 6.35 12.71", "Ta 2.10 15.90 12.72", "Ta 3.51 13.42 12.74", "Ta 7.36 11.25 12.75", "Ta -1.73 6.46 12.75", "Ta 0.59 4.27 12.76", "Ta 6.54 14.37 12.77", "Ta -4.23 7.91 12.79", "Ta -0.65 11.14 12.81", "Ta 3.43 8.85 12.85", "Ta 1.86 1.63 12.88", "Ta 9.03 8.89 13.04", "Ta 4.82 11.20 14.08", "Ta 2.06 6.51 14.14", "Ta -1.95 3.99 14.16", "Ta 0.79 13.50 14.19", "Ta 3.33 4.01 14.20", "Ta 6.19 8.73 14.22", "Ta -1.93 8.86 14.27", "Ta 2.03 11.02 14.27", "Ta 4.68 15.80 14.28", "Ta -0.59 1.65 14.40", "Ta -0.54 6.34 15.16", "Ta 6.11 13.32 15.18", "Ta 2.09 15.74 15.29", "Ta -4.73 8.79 15.31", "Ta 3.48 8.65 15.43", "Ta -3.33 6.37 15.49", "Ta -0.65 11.06 15.49", "Ta 7.56 10.92 15.58", "Ta 0.76 3.88 15.62", "Ta 3.38 13.29 15.84", "Ta 4.76 6.21 15.87", "Ta 0.71 8.65 16.11", "Ta 8.85 8.57 16.25", "Ta -3.31 10.93 16.33", "Ta 4.81 10.88 16.68", "Ta 0.71 13.22 16.82", "Ta -1.94 3.82 16.84", "Ta 2.06 6.17 16.88", "Ta 4.80 15.55 17.07", "Ta -1.98 8.52 17.10", "Ta 6.16 8.46 17.21", "Ta -0.58 1.37 17.40", "Ta 2.05 10.78 17.42", "Ta 3.39 3.75 17.51", "Ta 6.13 13.10 17.83", "Ta -0.62 6.09 17.85", "Ta 2.08 15.46 18.01", "Ta -4.66 8.41 18.12", "Ta 3.43 8.39 18.13", "Ta -0.65 10.74 18.31", "Ta 7.53 10.67 18.43", "Ta 0.75 3.63 18.51", "Ta 3.40 13.02 18.71", "Ta -3.32 5.99 18.76", "Ta 4.77 5.98 18.80", "Ta 0.72 8.35 19.00", "Ta 8.85 8.28 19.14", "Ta -3.33 10.62 19.28", "Ta 4.78 10.56 19.39", "Ta 0.73 12.95 19.61", "Ta -1.93 3.49 19.63", "Ta 2.11 5.89 19.68", "Ta 4.78 15.28 19.90", "Ta -2.01 8.24 19.96", "Ta 6.14 8.17 20.07", "Ta 2.06 10.54 20.28", "Ta -0.59 1.07 20.30", "Ta 3.43 3.47 20.37", "Ta 6.13 12.80 20.51", "Ta -0.60 5.81 20.55", "Ta 2.10 15.17 20.85", "Ta 3.43 8.11 20.96", "Ta 6.12 17.52 21.04", "Ta -0.65 10.46 21.19", "Ta 7.51 10.38 21.27", "Ta 0.72 3.33 21.36", "Ta 3.42 12.76 21.52", "Ta 7.48 15.05 21.52", "Ta 4.79 5.71 21.68", "Ta 0.71 8.03 21.76", "Ta 8.81 7.95 22.06", "Ta -3.30 10.33 22.21", "Ta 4.77 10.25 22.22", "Ta 0.75 12.69 22.47", "Ta 2.10 5.62 22.55", "Ta 4.76 15.01 22.75", "Ta -2.04 7.91 22.79", "Ta 6.09 7.88 22.93", "Ta 8.83 12.45 22.95", "Ta 3.46 3.26 23.05", "Ta 2.04 10.26 23.06", "Ta 10.26 10.03 23.15", "Ta 5.99 12.48 23.19", "Ta -0.58 5.52 23.22", "Ta 2.13 14.95 23.85", "Ta 3.43 7.88 23.94", "Ta 7.44 9.96 24.09", "Ta -0.75 10.16 24.10", "Ta 0.81 3.00 24.14", "Ta 6.11 17.18 24.15", "Ta 7.41 14.80 24.18", "Ta 3.37 12.47 24.29", "Ta 0.67 7.73 24.38", "Ta 4.75 5.41 24.45", "Ta 4.84 10.25 25.33", "Ta 0.70 12.44 25.56", "Ta 3.29 2.89 25.57", "Ta 1.89 5.37 25.59", "Ta -1.96 7.54 25.60", "Ta 7.13 12.33 25.60", "Ta 4.81 14.52 25.61", "Ta -1.14 4.43 25.62", "Ta 9.62 10.88 25.64", "Ta 6.05 7.65 25.66", "Ta 1.97 9.94 25.70"]}, "notes_on_the_results": {"doubts": ["The grains are distorted even in their middles (an atom's neighbours lie up to 0.21 Å from their places), so the two boundaries interact. ", "Its other forms may differ from it only in their grains' thickness.", "In r²SCAN the cleaved cell is spin-polarised."]}, "run_times": ["search for the boundary's low forms, on the learned potential NEP89 (in LAMMPS) and the learned potential PET-MAD, 4 runs: 1,057 to 1,466 s each on 16 vCPUs (AMD EPYC).", "r²SCAN relaxation of the bulk, in our DFT code (1 atoms): 16 s on 16 vCPUs (AMD EPYC).", "r²SCAN relaxation of one form of the boundary, with single points of it and of the perfect crystal, in our DFT code, 4 runs (106 to 214 atoms): 44 to 95 s each on one H100.", "r²SCAN relaxation of one form of the boundary, with single points of it and of the perfect crystal, in our DFT code (106 atoms): 1,748 s on 16 vCPUs (Intel Xeon).", "r²SCAN single points of the bicrystal and the perfect crystal, in our DFT code, 3 runs (106 to 214 atoms): 155 to 203 s each on one H100.", "search for the weakest cut, on the learned potential PET-MAD (214 atoms): 255 s on 16 vCPUs (AMD EPYC).", "r²SCAN relaxation and single point of the cleaved cell, in our DFT code, 3 runs (60 to 214 atoms): 257 to 765 s each on one H100.", "PBEsol relaxation of the bulk, in our DFT code (1 atoms): 15 s on 16 vCPUs (AMD EPYC).", "PBEsol single points of the bicrystal and the perfect crystal, in our DFT code (214 atoms): 114 s on one H100.", "PBEsol single point of the cleaved cell, in our DFT code (214 atoms): 79 s on one H100.", "RPBE relaxation of the bulk, in our DFT code (1 atoms): 19 s on 16 vCPUs (AMD EPYC).", "RPBE single points of the bicrystal and the perfect crystal, in our DFT code (214 atoms): 134 s on one H100.", "RPBE single point of the cleaved cell, in our DFT code (214 atoms): 93 s on one H100.", "search for the perfect crystal's weakest flat cut, on the learned potential PET-MAD (60 atoms): 25 s on 8 vCPUs (AMD EPYC)."]}